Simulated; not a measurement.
{"material": "A free film of tetragonal (P4₂/nmc) Hf0.5Zr0.5O2 with (101) faces, 5 layers of cations thick, at its crystal's own lattice, with 2 × (O replaced by NH) on each face of the cell", "series": ["A free film of tetragonal (P4₂/nmc) Hf0.5Zr0.5O2 with (101) faces, 5 layers of cations thick, at its crystal's own lattice, with both faces ended alike. What changes is the ending.", "A free film of a compound in the phase tetragonal (P4₂/nmc) with (101) faces, 5 layers of cations thick, at its crystal's own lattice, with 2 × (O replaced by NH) on each face of the cell. What changes is the compound.", "A free film of Hf0.5Zr0.5O2 with faces that come from the fluorite cube's {111}, 5 layers of cations thick, at its crystal's own lattice, with 2 × (O replaced by NH) on each face of the cell. What changes is the phase and its face.", "A free film of tetragonal (P4₂/nmc) Hf0.5Zr0.5O2 with (101) faces, 5 layers of cations thick, at its crystal's own lattice, with n × (O replaced by NH) on each face of the cell. What changes is the number n."], "method": "Plane-wave PAW DFT in VASP 6.6.1, with static nuclei and a 600 eV cutoff, on a neutral periodic film of Hf10Zr10O36N4H4 with 14 Å of vacuum and a dipole correction. It was cut from the crystal's r²SCAN+rVV10 structure (indexed on a cell of 3.580, 3.580 and 5.181 Å at 90.0°, 90.0° and 90.0°), with a face of 7.159 × 7.243 Å at 60.4°. Hf and Zr fill alternate planes, which cross the film. Energies are on a 1×2 k-mesh that is shifted off Γ. Levels are on a 2×2 one with Γ, which can miss a band's edge, and so are HSE06's energies, as differences from r²SCAN+rVV10's. One-shot HSE06 is HSE06's energy and levels on r²SCAN+rVV10's orbitals, without self-consistency. There is no vibrational energy, substrate or electrode. The learned potential PET-MAD, with an electrostatic term of ours, relaxed 1038 arrangements of a face on 1 cut of the crystal, with the inside held, and then 48 whole films. It also relaxed 1 start made from the forms that like films take at another thickness or strain, in a smaller cell or in a like compound, or from its own with Hf and Zr exchanged. With steps from PET-MAD, r²SCAN+rVV10 relaxed 4 structures, and this is the lowest that keeps the phase. The others ended +0.13, -0.19 and +0.22 eV from it. No larger cell was searched, and no other phase unless this film or a like one fell into it. Every atom was free, with no symmetry. The other functionals' values are single points on that structure and on its crystal's. By our own marks, a film keeps its phase if at most a twentieth of its middle layers' bonds break, as few are new, and as vectors they lie within 0.3 Å of the crystal's on average, and keep 40% of the differences between their lengths. A bond that moves by over 1.2 Å counts as broken.", "known_errors": ["We have no measured energy for this sort of ending.", "The crystals' ionisation energies in HSE06, one-shot or self-consistent, against 9 from photoemission on oxides and GaN: 7% off on average (our mark is 10%), and 3 are too large in size; the changes between them are 71% off (mark 50%), and 24 of 27 go the right way. This missed our marks.", "A search with twice the effort, from another seed, found a lower form, by over 0.02 J/m², in 3 of 34 films with an ending or moved ions that keep their phase. The largest gain was 0.09 J/m², or 8% of their mean surface energy.", "The records give the forms so found, but a film with no such start may have missed as much.", "With hydrogen on the faces, the levels depend on which of several nearly tied arrangements is lowest. In 33 of our first 94 watered films with several forms, those within 0.1 eV of each other differed by over 0.5 eV in the vacuum's step, and by up to 1.9 eV, or 30% of an ionisation energy.", "In PBEsol, Quantum ESPRESSO's energies for each area differ from VASP's by 1.1% on average, in 82 of our bare films.", "On average over the 306 of our bare Hf0.5Zr0.5O2 films that had both, one-shot HSE06 differs from self-consistent HSE06 by 0.2% in the energy for each area, +0.05 eV (+0.6%) in the ionisation energy and +0.13 eV (+2.4%) in the gap."], "doubts": ["Some of these results are doubtful; see the notes after them."], "thickness_at_the_crystal's_density_nm": 1.47, "r²SCAN+rVV10_phase": "Of the 64 bonds that its middle has as cut, it has broken 0, and it has made 0 new. As vectors they lie 0.03 Å from the crystal's, and have 92% of the differences between their lengths. The coordination there is 6.9. So it keeps its phase. It is only metastable, as another film that was found lies 0.19 eV a cell (10 meV per cation) lower in r²SCAN+rVV10, at the same lattice. Of the 64 bonds that that one's middle has as cut, it has broken 8, and it has made 0 new. As vectors they lie 0.47 Å from the crystal's, and have 122% of the differences between their lengths. The coordination there is 6.6. So it has left its phase, as it was cut. Of the compound's crystals that we calculated, each turned and strained to fit, the nearest to its middle is polar orthorhombic (Pca2₁), with the atoms a root-mean-square 0.09 Å off, and the next is tetragonal (P4₂/nmc), at 0.35 Å.", "energies": {"about": "The film's energy over that of its crystal and the gases, for the area of its two faces, so it's their mean. The cell takes up 4 NH3 and gives off 4 H2O, as free molecules at 0 K.", "surface_energy_J_per_m2": {"r²SCAN+rVV10": 2.212, "r²SCAN": 2.002, "PBEsol": 1.878, "LDA": 2.108, "one-shot HSE06": 1.846, "spread_as_percent_of_the_main_value": 17}, "the_compound's_usual_phase": "monoclinic (P2₁/c)", "the_film's_energy_over_that_phase's_crystal_and_the_gases_meV_per_cation": {"r²SCAN+rVV10": 717.2, "r²SCAN": 677.5, "PBEsol": 635.2, "LDA": 677.8, "one-shot HSE06": 645.3}, "its_own_crystal's_part_of_that_meV_per_cation": {"r²SCAN+rVV10": 94.9, "r²SCAN": 114.1, "PBEsol": 106.6, "LDA": 84.7, "one-shot HSE06": 125.9}, "coverage": "4.44 × (O replaced by NH) per nm²", "energy_of_the_change_from_the_bare_film_eV": {"for": "each (O replaced by NH)", "r²SCAN+rVV10": 0.991, "r²SCAN": 1.022, "PBEsol": 0.931, "LDA": 0.934, "one-shot HSE06": 0.937, "methods_agree_on_the_sign": "yes"}}, "r²SCAN+rVV10_stress": {"about": "The film's stress beyond its crystal's, as the mean of its two faces. It's positive where a face would shrink, and x is along the cell's first axis.", "surface_stress_N_per_m": {"xx": 5.48, "yy": 4.93, "xy": -0.01}}, "levels_eV": {"the_top's_vacuum_over_the_bottom's": {"r²SCAN+rVV10": -0.04, "r²SCAN": -0.04, "PBEsol": -0.03, "LDA": -0.03}, "about_the_edges": "Against the vacuum beside each face. The film's own edges are its last filled and first empty levels, wherever in the film they lie. The crystal's edges are those of the bulk, placed by the mean potential at the middle layers' cations, so they leave out surface states and confinement.", "the_film's_own_edges": {"r²SCAN+rVV10": {"top": {"ionisation_energy": 5.45, "electron_affinity": 1.79}, "bottom": {"ionisation_energy": 5.49, "electron_affinity": 1.83}, "gap": 3.66}, "one-shot HSE06": {"top": {"ionisation_energy": 6.03, "electron_affinity": 1.28}, "bottom": {"ionisation_energy": 6.07, "electron_affinity": 1.32}, "gap": 4.75}}, "the_crystal's_edges": {"r²SCAN+rVV10": {"top": {"ionisation_energy": 6.67, "electron_affinity": 1.85}, "bottom": {"ionisation_energy": 6.71, "electron_affinity": 1.89}, "gap": 4.82}, "one-shot HSE06": {"top": {"ionisation_energy": 7.37, "electron_affinity": 1.34}, "bottom": {"ionisation_energy": 7.41, "electron_affinity": 1.38}, "gap": 6.03}}, "change_in_the_crystal's_ionisation_energy_from_the_bare_film_as_the_faces'_mean": {"r²SCAN+rVV10": -0.95, "one-shot HSE06": -0.95, "methods_agree_on_the_sign": "yes"}}, "r²SCAN+rVV10_structure": {"about": "Coordinations are Hoppe's effective ones, with their weighted bond lengths. An anion's charge is Bader's, with its hydrogens'. A face's anions are those down to 1.2 Å under its outer layer of cations.", "space_group_within_0.05_A": "Pm", "its_cut_leaves_two_like_faces": true, "the_crystal": {"coordination": 6.7, "bond_A": 2.15, "bader_charge_e": 2.68, "anions": ["8 O on 4 cations at 2.22 Å, -1.34 e"]}, "layers_of_cations_from_the_top": {"coordination": [6.2, 7.0, 6.9, 7.0, 6.2], "bond_A": [2.184, 2.157, 2.157, 2.156, 2.182], "bader_charge_e": [2.62, 2.69, 2.69, 2.69, 2.63]}, "spacings_between_them_A": [2.902, 2.937, 2.936, 2.905], "their_changes_from_the_crystal's_percent": [-1.4, -0.3, -0.3, -1.4], "each_face's_anions_and_any_foreign_ones_inside": {"top": ["2 NH on 3 cations at 2.33 Å, -1.24 e", "2 O on 3 cations at 2.20 Å, -1.35 e", "4 O on 4 cations at 2.21 Å, -1.34 e"], "bottom": ["2 NH on 3 cations at 2.33 Å, -1.24 e", "2 O on 3 cations at 2.20 Å, -1.35 e", "4 O on 4 cations at 2.21 Å, -1.34 e"]}, "cell_A": [[7.159, 0.0, 0.0], [3.58, 6.297, 0.0], [0.0, 0.0, 29.8]], "fractional_positions": {"H": "0.4412 0.6188 0.7652; 0.9412 0.6188 0.7652; 0.4864 0.0276 0.2348; 0.9864 0.0276 0.2348", "N": "0.4482 0.6047 0.7310; 0.9482 0.6047 0.7310; 0.4804 0.0398 0.2690; 0.9804 0.0398 0.2690", "O": "0.4654 0.0701 0.7189; 0.9654 0.0701 0.7189; 0.1064 0.2883 0.6740; 0.6063 0.2883 0.6740; 0.1386 0.7241 0.6670; 0.6385 0.7241 0.6670; 0.7782 0.9446 0.6279; 0.2781 0.9446 0.6279; 0.8047 0.3916 0.6189; 0.3046 0.3916 0.6189; 0.4435 0.6140 0.5783; 0.9434 0.6141 0.5783; 0.4755 0.0501 0.5695; 0.9755 0.0501 0.5695; 0.1131 0.2749 0.5292; 0.6130 0.2750 0.5292; 0.1436 0.7138 0.5201; 0.6436 0.7138 0.5201; 0.7804 0.9402 0.4804; 0.2804 0.9402 0.4804; 0.8131 0.3749 0.4704; 0.3130 0.3749 0.4704; 0.4506 0.5995 0.4302; 0.9506 0.5995 0.4302; 0.4802 0.0405 0.4222; 0.9802 0.0406 0.4222; 0.1187 0.2638 0.3812; 0.6186 0.2638 0.3812; 0.1479 0.7050 0.3721; 0.6479 0.7050 0.3721; 0.2871 0.9264 0.3329; 0.7872 0.9264 0.3329; 0.8172 0.3666 0.3257; 0.3172 0.3667 0.3257; 0.4566 0.5878 0.2812; 0.9566 0.5878 0.2812", "Zr": "0.7901 0.9203 0.6972; 0.2901 0.9203 0.6972; 0.1269 0.2472 0.5995; 0.6269 0.2472 0.5995; 0.9636 0.5738 0.5002; 0.4636 0.5738 0.5002; 0.2996 0.9016 0.4024; 0.7996 0.9016 0.4024; 0.6379 0.2254 0.3048; 0.1379 0.2254 0.3048", "Hf": "0.2873 0.4263 0.6947; 0.7873 0.4263 0.6947; 0.1253 0.7503 0.5977; 0.6253 0.7503 0.5977; 0.9613 0.0783 0.4998; 0.4613 0.0783 0.4998; 0.7983 0.4046 0.4006; 0.2983 0.4046 0.4006; 0.1351 0.7309 0.3032; 0.6351 0.7309 0.3032"}}, "notes_on_the_results": {"doubts": ["The bare film that its change counts from is only metastable, 0.03 J/m² over one that has left the phase, in r²SCAN+rVV10.", "No barrier towards the lower film was calculated, so this one may only rest on a shoulder on the way there."]}, "run_times": ["a crystal's r²SCAN+rVV10 relaxation in VASP, with steps from PET-MAD, 5 runs (12 to 24 atoms): 246 to 776 s each on 16 vCPUs (AMD EPYC, Intel Xeon).", "a search of the faces with the learned potential PET-MAD, 5 runs (60 to 64 atoms): 301 to 706 s each on 16 vCPUs (AMD EPYC, Intel Xeon).", "a film's r²SCAN+rVV10 relaxation in VASP, with steps from PET-MAD, 10 runs (60 to 64 atoms): 528 to 1,944 s each on 16 vCPUs (AMD EPYC, Intel Xeon).", "relaxations with the learned potential PET-MAD, 3 runs (60 to 64 atoms): 44 to 79 s each on 8 vCPUs (Intel Xeon).", "a film's single points in VASP, in r²SCAN+rVV10, r²SCAN, PBEsol and the LDA, with Bader's charges by critic2, 2 runs (60 to 64 atoms): 989 to 1,076 s each on 16 vCPUs (AMD EPYC).", "a film's one-shot HSE06 single point in VASP, after one in r²SCAN+rVV10, 2 runs (60 to 64 atoms): 1,216 to 1,426 s each on 16 vCPUs (AMD EPYC).", "a crystal's single points in VASP, in r²SCAN+rVV10, r²SCAN, PBEsol and the LDA, with Bader's charges by critic2 (12 atoms): 261 s on 8 vCPUs (AMD EPYC).", "a crystal's one-shot HSE06 single point in VASP, after one in r²SCAN+rVV10, 3 runs (12 atoms): 203 to 313 s each on 8 vCPUs (AMD EPYC).", "a crystal's single points in VASP, in r²SCAN+rVV10, r²SCAN, PBEsol and the LDA, with Bader's charges by critic2, 2 runs (12 atoms): 192 to 322 s each on 16 vCPUs (AMD EPYC).", "a molecule's r²SCAN+rVV10 relaxation in VASP, and its single points in the other functionals, 2 runs (3 to 4 atoms): 344 to 457 s each on 16 vCPUs (AMD EPYC, Intel Xeon)."]}